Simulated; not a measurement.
{"formula": "Nb3Te4", "space_group": "P6_3/m", "property": "phonon spectrum", "method": {"name": "harmonic phonons by finite displacements in r²SCAN+rVV10", "program": "The DFT code for the forces and phonopy 4.13 for the interpolation, with our own scripts for the force constants and sums", "known_error": "In our tests on crystals that r²SCAN makes metals without moments, the entropy at 298 K was typically 2% from the measured one and at worst 13% too low (13 crystals), the highest optical frequency at Γ, without any longitudinal shift, typically 4% and at worst 14% (14), and the zone's boundary wasn't tested."}, "notes": ["The force constants are from frozen waves at 6 distinct wavevectors, on a superlattice that is at least 14 Å across.", "The k-mesh stands for a supercell 43 Å across, and not the 48 or more that we aim at in a metal, to keep within our limits on one calculation's memory and time.", "The electrons are smeared by 0.15 eV, which weakens any anomaly that comes from the Fermi surface.", "The sums over the modes are given whether or not the crystal survives to each temperature, and leave out anharmonicity, thermal expansion and the electrons' part.", "The k-points can move a metal's low modes far: in our tests a denser mesh raised one by half in one metal, and made a large imaginary one real in another.", "An instability that the Fermi surface causes between the calculated wavevectors could be missed, as could a weak one to a uniform strain.", "The Debye temperature is that of a Debye spectrum with the same mean frequency, and can lie far from the usual one, which rests on the sound waves.", "The dispersion's lines are in the reciprocal axes of the conventional cell, and run from Γ up to the wave that doubles the primitive cell. A point with * is interpolated, which is least sure for the lowest branches, and can make a real mode imaginary.", "The values leave out spin–orbit coupling."], "caution": "The crystal's structure or ground state is in some doubt; see the notes after the results.", "values": {"has_imaginary_modes": false, "highest_frequency_cm-1": 247, "optical_frequencies_at_gamma_cm-1": [53, 81, 81, 82, 82, 83, 83, 85, 85, 93, 97, 109, 109, 126, 130, 131, 139, 141, 141, 155, 155, 161, 179, 179, 180, 180, 183, 192, 192, 192, 216, 216, 230, 235, 240, 240, 240, 240, 246], "frequencies_at_zone_boundary_cm-1": {"M": [27, 43, 44, 52, 58, 64, 74, 76, 85, 87, 94, 96, 96, 97, 102, 109, 122, 125, 134, 137, 142, 143, 148, 157, 172, 177, 178, 179, 181, 181, 192, 193, 194, 217, 219, 222, 228, 231, 234, 243, 246, 247], "L": [62, 62, 65, 65, 76, 76, 85, 85, 92, 92, 98, 98, 109, 109, 131, 131, 134, 134, 139, 139, 140, 140, 160, 160, 174, 174, 176, 176, 179, 179, 191, 191, 191, 191, 202, 202, 225, 225, 226, 226, 232, 232], "A": [65, 65, 65, 65, 79, 79, 83, 83, 83, 83, 96, 96, 116, 116, 134, 134, 134, 134, 140, 140, 140, 140, 156, 156, 171, 171, 178, 178, 178, 178, 192, 192, 192, 192, 202, 202, 225, 225, 225, 225, 231, 231]}, "dispersion_cm-1": {"(ζ, 0, 0)": {"ζ = 0": [0, 0, 0, 53, 81, 81, 82, 82, 83, 83, 85, 85, 93, 97, 109, 109, 126, 130, 131, 139, 141, 141, 155, 155, 161, 179, 179, 180, 180, 183, 192, 193, 193, 216, 216, 230, 235, 240, 240, 240, 240, 246], "ζ = 1/4*": [18, 25, 32, 47, 72, 73, 78, 80, 84, 87, 88, 91, 97, 98, 107, 109, 122, 129, 132, 139, 141, 142, 150, 156, 167, 178, 179, 179, 180, 182, 192, 192, 193, 217, 217, 229, 230, 234, 235, 243, 244, 247], "ζ = 1/2": [27, 43, 44, 52, 58, 64, 74, 76, 85, 87, 94, 96, 96, 97, 102, 109, 122, 125, 134, 137, 142, 143, 148, 157, 172, 177, 178, 179, 181, 181, 192, 193, 194, 217, 219, 222, 228, 231, 234, 243, 246, 247]}, "(ζ, ζ, 0)": {"ζ = 0": [0, 0, 0, 53, 81, 81, 82, 82, 83, 83, 85, 85, 93, 97, 109, 109, 126, 130, 131, 139, 141, 141, 155, 155, 161, 179, 179, 180, 180, 183, 192, 193, 193, 216, 216, 230, 235, 240, 240, 240, 240, 246], "ζ = 1/3*": [38, 38, 52, 52, 52, 58, 71, 86, 86, 86, 94, 94, 95, 99, 99, 108, 123, 123, 136, 136, 142, 145, 145, 158, 174, 174, 177, 180, 180, 181, 193, 193, 193, 218, 220, 220, 229, 231, 231, 245, 245, 247], "ζ = 1/2": [27, 43, 44, 52, 58, 64, 74, 76, 85, 87, 94, 96, 96, 97, 102, 109, 122, 125, 134, 137, 142, 143, 148, 157, 172, 177, 178, 179, 181, 181, 192, 193, 194, 217, 219, 222, 228, 231, 234, 243, 246, 247]}, "(0, 0, ζ)": {"ζ = 0": [0, 0, 0, 53, 81, 81, 82, 82, 83, 83, 85, 85, 93, 97, 109, 109, 126, 130, 131, 139, 141, 141, 155, 155, 161, 179, 179, 180, 180, 183, 192, 193, 193, 216, 216, 230, 235, 240, 240, 240, 240, 246], "ζ = 1/4": [59, 59, 69, 80, 84, 84, 89, 89, 90, 90, 96, 100, 105, 105, 113, 120, 120, 123, 140, 140, 147, 150, 150, 152, 175, 175, 179, 180, 184, 184, 185, 185, 191, 210, 210, 212, 232, 232, 233, 236, 236, 238], "ζ = 1/2": [65, 65, 65, 65, 79, 79, 83, 83, 83, 83, 96, 96, 116, 116, 134, 134, 134, 134, 140, 140, 140, 140, 156, 156, 171, 171, 178, 178, 178, 178, 192, 192, 192, 192, 202, 202, 225, 225, 225, 225, 231, 231]}}, "density_of_states": {"bin_width_cm-1": 20, "percent_of_modes": [0, 1, 3, 9, 14, 11, 7, 11, 9, 13, 6, 12, 3]}, "mean_frequency_cm-1": 147, "mean_frequency_by_element_cm-1": {"Nb": 170, "Te": 129}, "debye_temperature_of_the_mean_frequency_K": 282, "widest_gap_cm-1": 0, "zero_point_energy_meV_per_atom": 27.3, "vibrational_free_energy_meV_per_atom": {"50 K": 27, "100 K": 22, "200 K": 1, "298 K": -32, "600 K": -175, "1000 K": -425}, "vibrational_entropy_J_per_K_mol_atoms": {"50 K": 4.2, "100 K": 13.1, "200 K": 27.1, "298 K": 36.4, "600 K": 53.4, "1000 K": 66.1}, "isochoric_heat_capacity_J_per_K_mol_atoms": {"50 K": 8.4, "100 K": 17.2, "200 K": 22.5, "298 K": 23.8, "600 K": 24.6, "1000 K": 24.8}, "isochoric_specific_heat_at_298_K_J_per_g_K": 0.211, "mean_on_site_force_constant_N_per_m": {"Nb": 177, "Te": 144}, "rms_displacement_along_one_axis_at_298_K_Å": {"Nb": 0.078, "Te": 0.079}, "rms_displacement_along_one_axis_at_0_K_Å": {"Nb": 0.036, "Te": 0.035}, "rms_displacement_by_axis_at_298_K_Å": {"Nb": {"c": 0.084, "perpendicular to c": 0.074}, "Te": {"c": 0.074, "perpendicular to c": 0.082}}}, "structure": {"cell": {"a": 10.734, "c": 3.649}, "sites": [["Nb", "6h", 0.4889, 0.1018, 0.25], ["Te", "2c", "1/3", "2/3", 0.25], ["Te", "6h", 0.337, 0.2723, 0.25]], "relaxed_in": "r²SCAN+rVV10", "starting_structure": "a measured one from the Crystallography Open Database"}, "ground_state": {"method": "r²SCAN+rVV10", "program": "dft", "energy_above_hull_meV_per_atom": 0, "magnetic_order": "none"}, "notes_on_the_results": {"notes": ["The zone's boundary is listed only where a wave doubles the cell. The softest mode there has 66% of its kinetic energy on Te and 34% on Nb, and moves the atoms mostly perpendicular to c.", "The spectrum has no gap wider than 6 cm⁻¹.", "The remaining notes are on the crystal's structure and ground state.", "Learned potentials relaxed some other structures of this formula and put them higher, and DFT didn't calculate them, so one may still be lower."]}, "run_times": {"this_property": ["r²SCAN+rVV10 single point, 55 runs: from 9 s (14 atoms, 192 k-points) to 3.9 min (56 atoms, 48 k-points) on 16 vCPUs (AMD EPYC), summing to 1.8 h.", "phonopy, phonon spectrum and thermal properties from given force constants (14 atoms): 3 s on 4 vCPUs (AMD EPYC).", "phonopy, phonon density of states from given force constants (14 atoms): 2 s on 4 vCPUs (AMD EPYC).", "phonopy, phonon dispersion from given force constants (14 atoms): 2 s on 4 vCPUs (AMD EPYC).", "Together these used 28 vCPU-hours."]}}